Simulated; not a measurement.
{"formula": "CuCr2O4", "space_group": "I4_1/amd", "property": "surface energy and band edges", "of": {"face": "(0 0 1)", "terminations": ["half a plane of Cu, with Cr2O4 at 0.92 Å beneath it as cut", "half a plane of Cu, with Cr2O4 at 1.02 Å beneath it as cut"]}, "method": {"name": "r²SCAN on a slab, with HSE06 for the band edges that are marked so", "program": "dft", "known_error": "Magnets with a gap are untested, and on ten faces of other crystals ionisation energies were on average 0.8 eV too low in r²SCAN and 0.4 eV off in HSE06, and up to 1.7 and 1.1 too low."}, "notes": ["The band edges given are the crystal's own.", "The surface stress is rough: in our test on one face of a metal, it went from 0.8 to 1.9 N/m with the mesh and the thickness.", "The moments are sizes, for each element's outermost atoms, however deep those lie. Each is within a sphere whose radius is about 0.4 of its atom's shortest bond, so a change in that bond at the face changes the value by that alone.", "The cut leaves half of one plane on each side, and a face that ends in a whole plane can have very different values.", "The cut breaks 11.1 Cr–O (1.97 to 1.99 Å) and 5.5 Cu–O (1.94 to 1.99 Å) bonds per nm², for the two new faces together.", "The slab's two sides differ, so its energy and stress are their means, and any pair of numbers is in the order of the terminations.", "The slab's atoms weren't shaken in DFT, so any distortion that orders the orbitals at the face may have been missed. In our tests with a U on six faces whose ions have a choice of orbitals, shaking lowered two surface energies, by 12 and 23%.", "The slab is bare and stoichiometric. A learned potential (PET-OMat) chose its cut and starting positions, from which r²SCAN relaxed it, with its middle held. A reconstruction may have been missed.", "The remaining notes are on the crystal's structure and ground state.", "r²SCAN binds monovalent Cu in oxides too weakly against divalent Cu and the metal, by about 0.1 eV for each Cu atom in our test against measurement. So it makes Cu₂O unstable against CuO and Cu, though the real one is stable.", "r²SCAN can choose the wrong magnetic order, or give one to a crystal that really has none."], "caution": "Some of these results are doubtful; see the notes after them.", "structure": {"origin_choice": 2, "cell": {"a": 6.012, "c": 7.776}, "sites": [["Cu", "4a", 0, 0.75, 0.125], ["Cr", "8d", 0, 0, 0.5], ["O", "16h", 0, 0.0357, 0.2472]], "relaxed_in": "r²SCAN", "starting_structure": "a measured one from the Crystallography Open Database", "slab": {"atoms": 140, "thickness_A": 19.4, "surface_cell": {"a": 8.5, "b": 8.5, "gamma": 90.0}}}, "values": {"mean_surface_energy_J_per_m2": 1.25, "ionisation_energy_eV": [4.9, 4.86], "electron_affinity_eV": [4.64, 4.6], "ionisation_energy_hse06_eV": [5.81, 5.75], "electron_affinity_hse06_eV": [3.64, 3.58], "work_function_eV": [4.83, 4.79], "mean_tensile_surface_stress_averaged_over_directions_N_per_m": 1.6, "outer_atoms_move_out_from_slab_middle_A": [{"Cu": -0.48}, {"Cu": -0.58}], "moment_within_spheres_of_topmost_atoms_μB": [{"Cu": 0.12, "Cr": 2.12}, {"Cu": 0.11, "Cr": 2.17}], "their_moment_within_spheres_in_the_crystal_μB": [{"Cu": 0.53, "Cr": 2.3}, {"Cu": 0.53, "Cr": 2.3}]}, "ground_state": {"method": "r²SCAN", "program": "dft", "energy_above_hull_meV_per_atom": 8, "magnetic_order": "antiferromagnetic", "kind_of_order_is_decided_in_this_method": false}, "notes_on_the_results": {"notes": ["The slab was started in the crystal's magnetic order, and no other was tried, but the spins of some Cu atoms near a face turned over.", "The slab has no gap. That may be because its faces have states of their own or charge passes between them, but also because its d or f electrons have filled other orbitals than in the crystal, so all its values are doubtful.", "HSE06 was run on a mesh that is coarse for a slab with no gap, so its band edges are less sure.", "In r²SCAN+U (U = 1 eV on Cr) the crystal has a gap of 0.13 eV. Here it's relaxed and cut without the U, which our slabs keep only for closed shells, or for magnets with a clear gap. The slab's d or f electrons may still have settled in other orbitals than the crystal's, which isn't checked directly.", "Another cut of this face gives 1.26 J/m², as the mean of its two sides.", "The remaining notes are on the crystal's structure and ground state.", "In its magnetic order, a distortion shifts atoms by up to 0.04 Å, which is averaged out in the structure that is given.", "Without a U, the gap in r²SCAN of a compound with moments on an open d shell can be several times too narrow."]}, "run_times": {"this_property": ["The learned potential PET-OMat, first guess at the structure, which DFT may not use (14 atoms): 11 s on 4 vCPUs (AMD EPYC).", "The learned potential PET-OMat, screening and relaxations of candidate slabs, 4 runs: from 3.1 min (at most 96 atoms, 1 face) to 6.6 min (at most 96 atoms, 12 faces) on 16 vCPUs, summing to 16 min.", "r²SCAN single point, 8 runs (spin-polarised): from 51 s (28 atoms, 144 k-points) to 5.4 min (140 atoms, 16 k-points, cell with vacuum) on 16 vCPUs (AMD EPYC), summing to 20 min.", "r²SCAN single point, 3 runs (14 atoms, spin-polarised): from 47 s (200 k-points) to 81 s (225 k-points) on 4 vCPUs (AMD EPYC), summing to 3.4 min.", "r²SCAN relaxation in a fixed cell, 2 runs (spin-polarised, cell with vacuum): 57 s (42 atoms, 16 k-points, 6 steps) and 4.8 min (84 atoms, 9 k-points, 10 steps) on 16 vCPUs (AMD EPYC).", "r²SCAN relaxation in a fixed cell, 14 runs (spin-polarised, cell with vacuum): from 69 s (42 atoms, 16 k-points, 7 steps) to 13 min (140 atoms, 25 k-points, 6 steps) on 16 vCPUs (AMD EPYC), summing to 68 min.", "r²SCAN relaxation in a fixed cell (140 atoms, 28 k-points, spin-polarised, cell with vacuum, 7 steps): 11 min on 32 vCPUs (AMD EPYC).", "r²SCAN single point, 26 runs (spin-polarised): from 29 s (42 atoms, 16 k-points, cell with vacuum) to 22 min (140 atoms, 15 k-points, cell with vacuum) on 16 vCPUs (AMD EPYC), summing to 2.3 h.", "r²SCAN single point, 2 runs (140 atoms, 60 k-points, spin-polarised, cell with vacuum): 9.1 to 50 min each on 32 vCPUs.", "HSE06 single point with band energies (14 atoms, 75 k-points, bands at 6 k-points, spin-polarised): 72 s on 16 vCPUs (AMD EPYC).", "r²SCAN single point with band energies, 2 runs (14 atoms, bands at 1 k-point, spin-polarised): 19 s (75 k-points) and 31 s (5×5×5 k-mesh) on 4 vCPUs (AMD EPYC).", "HSE06 single point, 5 runs (spin-polarised, cell with vacuum): from 7.9 min (42 atoms, 16 k-points) to 25 min (84 atoms, 8 k-points) on 16 vCPUs (AMD EPYC), summing to 74 min.", "HSE06 single point (84 atoms, 9 k-points, spin-polarised, cell with vacuum): 10 min on 32 vCPUs (AMD EPYC).", "r²SCAN single point with band energies (140 atoms, 16 k-points, bands at 16 k-points, spin-polarised, cell with vacuum): 11 min on 16 vCPUs (AMD EPYC).", "r²SCAN single point with band energies (140 atoms, 60 k-points, bands at 22 k-points, spin-polarised, cell with vacuum): 33 min on 32 vCPUs (Intel Xeon).", "Together these used 149 vCPU-hours.", "These runs were for 6 cuts of its faces together."]}}